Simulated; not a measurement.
{"formula": "BaAl2As2O7", "space_group": "R32", "property": "elastic stiffness", "method": {"name": "r²SCAN, from the stresses under strains of about 1% with the atoms relaxed, at 0 K", "program": "dft", "known_error": "In our tests of r²SCAN on semiconductors and insulators without moments, the bulk modulus was typically 6% from the measured one (167 crystals), and the shear modulus 4%, mostly too high (57)."}, "notes": ["The constants are the independent ones, in Voigt's notation, with x along a and y in the plane of a and b.", "The first three moduli are a polycrystal's, as Hill's means of Reuss's and Voigt's bounds, and they give the sound speeds and the Debye temperature. The hydrostatic bulk modulus is a single crystal's, in the limit of zero pressure. The minimum conductivity is Cahill's estimate of what vibrations alone would carry in the same solid fully disordered, at high temperature, and isn't the crystal's.", "An elastically stable crystal can still have unstable vibrations.", "The remaining notes are on the crystal's structure and ground state.", "The gap in r²SCAN is typically 20 to 30% too narrow, by our tests."], "values": {"bulk_modulus_GPa": 69.2, "shear_modulus_GPa": 25.5, "young_modulus_GPa": 68.2, "poisson_ratio": 0.34, "elastically_stable": true, "elastic_constants_GPa": {"C11": 141, "C12": 61.1, "C13": 38.9, "C33": 88.7, "C44": 14.0, "C14": 3.3}, "density_g_per_cm3": 3.83, "hydrostatic_bulk_modulus_GPa": 66.5, "bulk_modulus_bounds_GPa": [66.5, 72.0], "shear_modulus_bounds_GPa": [22.1, 29.0], "universal_anisotropy_index": 1.6, "bulk_over_shear_modulus": 2.71, "young_moduli_along_x_y_z_GPa": [107, 107, 73.7], "linear_compressibilities_along_x_y_z_per_TPa": [3.35, 3.35, 8.34], "longitudinal_sound_speed_km_per_s": 5.2, "transverse_sound_speed_km_per_s": 2.58, "mean_sound_speed_km_per_s": 2.9, "debye_temperature_K": 340, "minimum_lattice_thermal_conductivity_W_per_m_K": 0.89}, "structure": {"cell": {"a": 5.304, "c": 24.217}, "sites": [["Ba", "3a", 0, 0, 0], ["Al", "6c", 0, 0, 0.4301], ["As", "6c", 0, 0, 0.2277], ["O", "3b", 0, 0, 0.5], ["O", "18f", 0.0112, 0.579, 0.9319]], "relaxed_in": "r²SCAN", "starting_structure": "a calculated one, made by putting other elements into a structure from the Materials Project or the Crystallography Open Database and relaxing it with the learned potential PET-OMat"}, "ground_state": {"method": "r²SCAN", "program": "dft", "energy_above_hull_meV_per_atom": 0, "magnetic_order": "none"}, "run_times": {"this_property": ["r²SCAN relaxation in a fixed cell for the elastic constants, 4 runs (12 atoms, 108 k-points): from 19 s to 25 s (both of those: 5 steps) on 16 vCPUs (AMD EPYC), summing to 84 s.", "r²SCAN relaxation in a fixed cell for the elastic constants (12 atoms, 108 k-points, 1 step): 8 s on 4 vCPUs (AMD EPYC).", "Together these used 23 vCPU-minutes."]}}